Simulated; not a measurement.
{"formula": "RbLiSnSb2", "space_group": "I-4m2", "property": "optical response and colour of a metal", "method": {"name": "r²SCAN+rVV10", "program": "dft", "known_error": "In our tests on 21 metals, its reflectance near 633 nm missed the measured one by 4 percentage points in the median, but by 19 to 28 in copper, TiN and AuAl₂, and in an earlier test by 38 in VN."}, "notes": ["The spectrum is that of independent particles, without local fields or spin–orbit coupling. The free electrons' damping isn't calculated, but taken as 0.1 eV. The transitions between bands are smeared by 0.1 eV, and their lifetimes, which would smooth peaks and dips, are left out.", "A reflectance is a flat surface's at normal incidence, and the colour is that of its mirror reflection in daylight. They and ε are means over polarisations. The film is free-standing and has that mean ε, and the sunlight is AM1.5G. The sphere is far smaller than the wavelength, and a value for a range is a mean over photon energy."], "caution": "Some of these results are doubtful; see the notes after them.", "structure": {"cell": {"a": 4.522, "c": 15.362}, "sites": [["Rb", "2a", 0, 0, 0], ["Li", "2c", 0, 0.5, 0.25], ["Sn", "2d", 0, 0.5, 0.75], ["Sb", "4e", 0, 0, 0.3661]], "relaxed_in": "r²SCAN+rVV10", "starting_structure": "a calculated one from the Alexandria database"}, "values": {"unscreened_plasma_energy_of_free_electrons_eV": null, "polarisation_of_plasmon_and_onset": "none, as they are those of the mean ε", "lowest_plasmon_eV": null, "interband_onset_eV": null, "reflectance_percent": {"450 nm": 42, "550 nm": 36, "633 nm": 33, "650 nm": 33}, "permittivity_at_633_nm": {"ε1": 12, "ε2": 4.2}, "interband_ε2": {"0.5 eV": 5.2, "0.75 eV": 8.4, "1 eV": 4.9, "1.25 eV": 2.9, "1.5 eV": 2.5, "2 eV": 4.0, "3 eV": 14, "5 eV": 10}, "colour_CIELAB": {"L*": 66, "a*": -2, "b*": -7, "C*": 7}, "sunlight_absorbed_by_an_opaque_piece_percent": 66, "daylight_through_a_10_nm_film_percent": 46, "width_of_hyperbolic_range_eV": 0.0, "absorption_of_a_small_sphere_in_water_um2_per_um3": {"400 to 700 nm": 6.1, "700 to 1350 nm": 2.2}, "mean_interband_ε2_from_800_to_2500_nm": 4.9}, "ground_state": {"method": "r²SCAN+rVV10", "program": "dft", "energy_above_hull_meV_per_atom": 0, "magnetic_order": "none"}, "notes_on_the_results": {"notes": ["In this method it is a semimetal, whose few free carriers depend on how the Fermi level is smeared. Their plasma energy comes out about 0.4 eV (0.3 across c and 0.4 along c), which is too rough to count as a value, and the plasmon gets none either.", "Up to 8 eV, the mean ε₂ of the transitions between bands has local peaks of 8.5 at 0.7 eV, 17 at 3.3 eV and 14 at 4.4 eV. It is already over 1 at 0.3 eV, the lowest energy that is looked at, so no onset is given.", "Between 0.5 and 5 eV, a small sphere of it in water absorbs with its most prominent peak at 0.95 eV, where its cross-section for each volume is 3.3 μm² per μm³ and ε is 7.1 + 5.1i for the polarisation that absorbs most. By 5 eV that cross-section has risen further, to 53. The sphere's plasmon needs ε₁ near −3.5 and a small ε₂.", "From 3.77 eV to 4.01 eV, ε₁ is negative for one polarisation and positive for another, and that is the widest of several such stretches. But to count as hyperbolic it has to be larger in size than ε₂ in both, and no such range is 0.05 eV wide. Within that stretch it comes nearest at 3.88 eV, where ε is 3.0 + 11i across c and −2.5 + 13i along c.", "The remaining notes are on the crystal's structure and ground state.", "The crystal's relaxation moved far from the starting structure.", "The ground state's bands, in r²SCAN+rVV10, touch or overlap only slightly, and that functional can close a real gap."]}, "run_times": {"this_property": ["r²SCAN+rVV10 single point with independent-particle optics (5 atoms, 400 k-points, 200-point k-mesh for the optics, 72 bands, k·p interpolation between the k-points): 54 s on 4 vCPUs (Intel Xeon)."]}}